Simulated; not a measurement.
{"material": "amorphous Ge₀.₉Ta₀.₁O₂.₀₅ on GaN", "family": "amorphous insulators on GaN and silicon carbide", "design": {"channel": "GaN", "host": "Ge", "guest": "Ta", "share": 0.1, "nitrogen": 0}, "what": "one periodic stack of amorphous Ge₀.₉Ta₀.₁O₂.₀₅ and GaN(0001), with two interfaces", "formula": "Ga120Ta4Ge35H18N120O89", "method": "Quenched from the melt with the learned potential PET-MAD, and partly relaxed in r²SCAN with the channel's inner planes held. The barriers use this stack's line-up, HSE06 edges for the channel, and dielectric-dependent PBE0 edges for the vibrating glass. The channel is two mirrored halves, whose backs are capped with hydrogen and face each other across a gap.", "check_against_measurements": {"summary": "Barriers for holes were compared with 18 photoemission values from three groups, mostly of simple oxides on GaN. A change of insulator within one group's values was 0.63 eV off, against 1.03 eV for predicting no change, but among the metal oxides alone it was hardly better than predicting no change. Barriers for electrons failed the same check (1.6 eV off, no better than no change), and oxynitrides, the interface's own dipole and the other properties are unchecked.", "properties": {"barrier for holes": {"bar": "missed, with an error in a change of 0.63 eV, where 0.5 was allowed and predicting no change gives 1.03", "least_change_taken_as_resolved": "0.65 eV"}}, "failed": {"barrier for electrons": "an error in a change of 1.63 eV, against a bar of 0.50 and 1.60 for predicting no change"}}, "known_limit": "Against 12 measured cases on GaN and SiC, ten of this method's conduction edges were within about 0.8 eV, as often high as low. MgO's was about 3 eV too low, and that of an oxide of Al and Ti 1.5 eV too high. So a change in the barrier for electrons between insulators was no better than predicting none.", "caveats": ["By our own rule, a cell is partly crystallised if its cations' strongest Bragg peak is over half a perfect crystal's. Glassy ones have 0.15 to 0.4 of it, and some lie between.", "The hybrid's gaps of these glasses can miss those of real films by about 2 eV either way. Silica's is 9.9 eV against a measured 8.9 (Afanas'ev and Stesmans, 2000), and MgO's barriers on GaN are 2.3 eV for holes and 0.1 for electrons, against a measured 1.2 and 2.8 (Supardan and colleagues, 2019)."], "quench_ps": 13.8, "partly_crystallised": false, "strongest_bragg_peak_of_the_cations": 0.187, "barriers_ev": {"electrons": 1.186, "holes": 2.295}, "r2scan_gap_at_one_k_point_ev": 2.346, "largest_force_left_ev_angstrom": 0.302, "structure_from_learned_potential": {"lattice_angstrom": [[9.567, 5.524, 0.0], [-9.567, 5.524, 0.0], [0.0, 0.0, 49.382]], "sites_fractional": [["Ga", 0.9994, 0.5026, 0.5667], ["Ga", 0.1695, 0.8372, 0.5688], ["Ga", 0.9969, 0.0095, 0.5705], ["Ga", 0.1672, 0.3418, 0.5684], ["Ga", 0.3351, 0.6691, 0.5674], ["Ga", 0.3374, 0.1662, 0.5713], ["Ga", 0.501, 0.5031, 0.5669], ["Ga", 0.669, 0.8358, 0.5671], ["Ga", 0.5082, 0.0043, 0.5668], ["Ga", 0.6673, 0.3377, 0.5687], ["Ga", 0.8322, 0.6731, 0.5669], ["Ga", 0.8338, 0.1722, 0.5691], ["N", 0.1653, 0.6686, 0.5551], ["N", 0.3379, 0.0022, 0.5554], ["N", 0.1712, 0.1726, 0.5578], ["N", 0.3346, 0.5037, 0.5543], ["N", 0.5038, 0.8369, 0.5544], ["N", 0.4984, 0.3331, 0.5559], ["N", 0.6677, 0.6696, 0.5536], ["N", 0.8319, 0.006, 0.5548], ["N", 0.6685, 0.1731, 0.5546], ["N", 0.8344, 0.5054, 0.555], ["N", 0.0018, 0.8423, 0.5569], ["N", 0.9985, 0.3355, 0.5548], ["Ga", 0.1666, 0.6672, 0.5156], ["Ga", 0.3342, 0.0008, 0.516], ["Ga", 0.1679, 0.1674, 0.517], ["Ga", 0.3334, 0.5004, 0.5154], ["Ga", 0.5008, 0.8339, 0.5153], ["Ga", 0.4993, 0.3324, 0.5163], ["Ga", 0.6666, 0.667, 0.515], ["Ga", 0.8333, 0.001, 0.5158], ["Ga", 0.6673, 0.1677, 0.5156], ["Ga", 0.8331, 0.5003, 0.5155], ["Ga", 0.0005, 0.8353, 0.5164], ["Ga", 0.9994, 0.3329, 0.5156], ["N", 0.0, 0.5, 0.5026], ["N", 0.1667, 0.8333, 0.5026], ["N", 0.0, 0.0, 0.5026], ["N", 0.1667, 0.3333, 0.5026], ["N", 0.3333, 0.6667, 0.5026], ["N", 0.3333, 0.1667, 0.5026], ["N", 0.5, 0.5, 0.5026], ["N", 0.6667, 0.8333, 0.5026], ["N", 0.5, 0.0, 0.5026], ["N", 0.6667, 0.3333, 0.5026], ["N", 0.8333, 0.6667, 0.5026], ["N", 0.8333, 0.1667, 0.5026], ["Ga", 0.0, 0.5, 0.463], ["Ga", 0.1667, 0.8333, 0.463], ["Ga", 0.0, 0.0, 0.463], ["Ga", 0.1667, 0.3333, 0.463], ["Ga", 0.3333, 0.6667, 0.463], ["Ga", 0.3333, 0.1667, 0.463], ["Ga", 0.5, 0.5, 0.463], ["Ga", 0.6667, 0.8333, 0.463], ["Ga", 0.5, 0.0, 0.463], ["Ga", 0.6667, 0.3333, 0.463], ["Ga", 0.8333, 0.6667, 0.463], ["Ga", 0.8333, 0.1667, 0.463], ["N", 0.1667, 0.6667, 0.45], ["N", 0.3333, 1.0, 0.45], ["N", 0.1667, 0.1667, 0.45], ["N", 0.3333, 0.5, 0.45], ["N", 0.5, 0.8333, 0.45], ["N", 0.5, 0.3333, 0.45], ["N", 0.6667, 0.6667, 0.45], ["N", 0.8333, 1.0, 0.45], ["N", 0.6667, 0.1667, 0.45], ["N", 0.8333, 0.5, 0.45], ["N", 0.0, 0.8333, 0.45], ["N", 1.0, 0.3333, 0.45], ["Ga", 0.1667, 0.6667, 0.4104], ["Ga", 0.3333, 1.0, 0.4104], ["Ga", 0.1667, 0.1667, 0.4104], ["Ga", 0.3333, 0.5, 0.4104], ["Ga", 0.5, 0.8333, 0.4104], ["Ga", 0.5, 0.3333, 0.4104], ["Ga", 0.6667, 0.6667, 0.4104], ["Ga", 0.8333, 1.0, 0.4104], ["Ga", 0.6667, 0.1667, 0.4104], ["Ga", 0.8333, 0.5, 0.4104], ["Ga", 0.0, 0.8333, 0.4104], ["Ga", 1.0, 0.3333, 0.4104], ["N", 0.0, 0.5, 0.3974], ["N", 0.1667, 0.8333, 0.3974], ["N", 0.0, 0.0, 0.3974], ["N", 0.1667, 0.3333, 0.3974], ["N", 0.3333, 0.6667, 0.3974], ["N", 0.3333, 0.1667, 0.3974], ["N", 0.5, 0.5, 0.3974], ["N", 0.6667, 0.8333, 0.3974], ["N", 0.5, 0.0, 0.3974], ["N", 0.6667, 0.3333, 0.3974], ["N", 0.8333, 0.6667, 0.3974], ["N", 0.8333, 0.1667, 0.3974], ["Ga", 0.0, 0.5, 0.3578], ["Ga", 0.1667, 0.8333, 0.3578], ["Ga", 0.0, 0.0, 0.3578], ["Ga", 0.1667, 0.3333, 0.3578], ["Ga", 0.3333, 0.6667, 0.3578], ["Ga", 0.3333, 0.1667, 0.3578], ["Ga", 0.5, 0.5, 0.3578], ["Ga", 0.6667, 0.8333, 0.3578], ["Ga", 0.5, 0.0, 0.3578], ["Ga", 0.6667, 0.3333, 0.3578], ["Ga", 0.8333, 0.6667, 0.3578], ["Ga", 0.8333, 0.1667, 0.3578], ["N", 0.1667, 0.6667, 0.3448], ["N", 0.3333, 1.0, 0.3448], ["N", 0.1667, 0.1667, 0.3448], ["N", 0.3333, 0.5, 0.3448], ["N", 0.5, 0.8333, 0.3448], ["N", 0.5, 0.3333, 0.3448], ["N", 0.6667, 0.6667, 0.3448], ["N", 0.8333, 1.0, 0.3448], ["N", 0.6667, 0.1667, 0.3448], ["N", 0.8333, 0.5, 0.3448], ["N", 0.0, 0.8333, 0.3448], ["N", 1.0, 0.3333, 0.3448], ["H", 0.3333, 1.0, 0.3242], ["H", 0.1667, 0.1667, 0.3242], ["H", 0.3333, 0.5, 0.3242], ["H", 0.5, 0.8333, 0.3242], ["H", 0.6667, 0.6667, 0.3242], ["H", 0.6667, 0.1667, 0.3242], ["H", 0.8333, 0.5, 0.3242], ["H", 0.0, 0.8333, 0.3242], ["H", 1.0, 0.3333, 0.3242], ["Ga", 0.0002, 0.4979, 0.9999], ["Ga", 0.1669, 0.8318, 0.0019], ["Ga", 0.003, 0.0017, 0.0005], ["Ga", 0.1665, 0.3342, 0.9996], ["Ga", 0.3313, 0.6641, 0.0037], ["Ga", 0.3354, 0.1641, 0.0017], ["Ga", 0.5017, 0.4959, 0.0005], ["Ga", 0.6638, 0.8268, 0.0002], ["Ga", 0.4979, 0.9987, 0.9998], ["Ga", 0.6676, 0.3261, 0.9982], ["Ga", 0.8339, 0.6637, 0.0007], ["Ga", 0.8292, 0.157, 0.9968], ["N", 0.1636, 0.6615, 0.0145], ["N", 0.3335, 0.9952, 0.0143], ["N", 0.1706, 0.1704, 0.0131], ["N", 0.3349, 0.4975, 0.0134], ["N", 0.499, 0.832, 0.0134], ["N", 0.5054, 0.3315, 0.0133], ["N", 0.6674, 0.6635, 0.0131], ["N", 0.8315, 0.9957, 0.0121], ["N", 0.6673, 0.1597, 0.0124], ["N", 0.8325, 0.4939, 0.0126], ["N", 0.9995, 0.8344, 0.0136], ["N", 0.9934, 0.3261, 0.0113], ["Ga", 0.1656, 0.6658, 0.0534], ["Ga", 0.3339, 0.9992, 0.0531], ["Ga", 0.1675, 0.1674, 0.0526], ["Ga", 0.3337, 0.499, 0.0529], ["Ga", 0.5006, 0.8342, 0.0528], ["Ga", 0.5018, 0.3334, 0.0525], ["Ga", 0.667, 0.6664, 0.0525], ["Ga", 0.833, 0.0, 0.052], ["Ga", 0.6672, 0.1659, 0.0519], ["Ga", 0.8328, 0.4985, 0.0521], ["Ga", 0.9997, 0.8337, 0.0527], ["Ga", 0.9982, 0.3318, 0.0517], ["N", 0.0, 0.5, 0.0656], ["N", 0.1667, 0.8333, 0.0656], ["N", 0.0, 0.0, 0.0656], ["N", 0.1667, 0.3333, 0.0656], ["N", 0.3333, 0.6667, 0.0656], ["N", 0.3333, 0.1667, 0.0656], ["N", 0.5, 0.5, 0.0656], ["N", 0.6667, 0.8333, 0.0656], ["N", 0.5, 0.0, 0.0656], ["N", 0.6667, 0.3333, 0.0656], ["N", 0.8333, 0.6667, 0.0656], ["N", 0.8333, 0.1667, 0.0656], ["Ga", 0.0, 0.5, 0.1052], ["Ga", 0.1667, 0.8333, 0.1052], ["Ga", 0.0, 0.0, 0.1052], ["Ga", 0.1667, 0.3333, 0.1052], ["Ga", 0.3333, 0.6667, 0.1052], ["Ga", 0.3333, 0.1667, 0.1052], ["Ga", 0.5, 0.5, 0.1052], ["Ga", 0.6667, 0.8333, 0.1052], ["Ga", 0.5, 0.0, 0.1052], ["Ga", 0.6667, 0.3333, 0.1052], ["Ga", 0.8333, 0.6667, 0.1052], ["Ga", 0.8333, 0.1667, 0.1052], ["N", 0.1667, 0.6667, 0.1182], ["N", 0.3333, 1.0, 0.1182], ["N", 0.1667, 0.1667, 0.1182], ["N", 0.3333, 0.5, 0.1182], ["N", 0.5, 0.8333, 0.1182], ["N", 0.5, 0.3333, 0.1182], ["N", 0.6667, 0.6667, 0.1182], ["N", 0.8333, 1.0, 0.1182], ["N", 0.6667, 0.1667, 0.1182], ["N", 0.8333, 0.5, 0.1182], ["N", 0.0, 0.8333, 0.1182], ["N", 1.0, 0.3333, 0.1182], ["Ga", 0.1667, 0.6667, 0.1578], ["Ga", 0.3333, 1.0, 0.1578], ["Ga", 0.1667, 0.1667, 0.1578], ["Ga", 0.3333, 0.5, 0.1578], ["Ga", 0.5, 0.8333, 0.1578], ["Ga", 0.5, 0.3333, 0.1578], ["Ga", 0.6667, 0.6667, 0.1578], ["Ga", 0.8333, 1.0, 0.1578], ["Ga", 0.6667, 0.1667, 0.1578], ["Ga", 0.8333, 0.5, 0.1578], ["Ga", 0.0, 0.8333, 0.1578], ["Ga", 1.0, 0.3333, 0.1578], ["N", 0.0, 0.5, 0.1707], ["N", 0.1667, 0.8333, 0.1707], ["N", 0.0, 0.0, 0.1707], ["N", 0.1667, 0.3333, 0.1707], ["N", 0.3333, 0.6667, 0.1707], ["N", 0.3333, 0.1667, 0.1707], ["N", 0.5, 0.5, 0.1707], ["N", 0.6667, 0.8333, 0.1707], ["N", 0.5, 0.0, 0.1707], ["N", 0.6667, 0.3333, 0.1707], ["N", 0.8333, 0.6667, 0.1707], ["N", 0.8333, 0.1667, 0.1707], ["Ga", 0.0, 0.5, 0.2104], ["Ga", 0.1667, 0.8333, 0.2104], ["Ga", 0.0, 0.0, 0.2104], ["Ga", 0.1667, 0.3333, 0.2104], ["Ga", 0.3333, 0.6667, 0.2104], ["Ga", 0.3333, 0.1667, 0.2104], ["Ga", 0.5, 0.5, 0.2104], ["Ga", 0.6667, 0.8333, 0.2104], ["Ga", 0.5, 0.0, 0.2104], ["Ga", 0.6667, 0.3333, 0.2104], ["Ga", 0.8333, 0.6667, 0.2104], ["Ga", 0.8333, 0.1667, 0.2104], ["N", 0.1667, 0.6667, 0.2233], ["N", 0.3333, 1.0, 0.2233], ["N", 0.1667, 0.1667, 0.2233], ["N", 0.3333, 0.5, 0.2233], ["N", 0.5, 0.8333, 0.2233], ["N", 0.5, 0.3333, 0.2233], ["N", 0.6667, 0.6667, 0.2233], ["N", 0.8333, 1.0, 0.2233], ["N", 0.6667, 0.1667, 0.2233], ["N", 0.8333, 0.5, 0.2233], ["N", 0.0, 0.8333, 0.2233], ["N", 1.0, 0.3333, 0.2233], ["H", 0.3333, 1.0, 0.244], ["H", 0.1667, 0.1667, 0.244], ["H", 0.3333, 0.5, 0.244], ["H", 0.5, 0.8333, 0.244], ["H", 0.6667, 0.6667, 0.244], ["H", 0.6667, 0.1667, 0.244], ["H", 0.8333, 0.5, 0.244], ["H", 0.0, 0.8333, 0.244], ["H", 1.0, 0.3333, 0.244], ["O", 0.105, 0.1178, 0.6493], ["O", 0.3431, 0.4083, 0.6578], ["O", 0.5229, 0.9843, 0.9614], ["O", 0.8495, 0.5358, 0.6533], ["O", 0.6438, 0.0016, 0.747], ["O", 0.2967, 0.4257, 0.87], ["Ge", 0.0429, 0.8905, 0.9078], ["O", 0.3347, 0.2755, 0.9234], ["O", 0.0327, 0.0534, 0.9648], ["Ge", 0.4168, 0.5675, 0.8894], ["Ge", 0.6401, 0.5307, 0.7816], ["O", 0.6697, 0.966, 0.8012], ["Ge", 0.7628, 0.5752, 0.6795], ["O", 0.1899, 0.8594, 0.6054], ["O", 0.9114, 0.9314, 0.9161], ["O", 0.7782, 0.0713, 0.6466], ["Ge", 0.5035, 0.8836, 0.8872], ["O", 0.8188, 0.1171, 0.9563], ["O", 0.2139, 0.5005, 0.8188], ["O", 0.5191, 0.4859, 0.964], ["Ge", 0.6124, 0.8647, 0.8306], ["O", 0.1599, 0.8218, 0.9654], ["O", 0.4848, 0.6892, 0.6434], ["Ge", 0.846, 0.8205, 0.8129], ["O", 0.6861, 0.8289, 0.6041], ["O", 0.571, 0.4852, 0.6923], ["O", 0.846, 0.7393, 0.6951], ["O", 0.2566, 0.0914, 0.7927], ["O", 0.9756, 0.5099, 0.8082], ["Ge", 0.2513, 0.229, 0.6681], ["O", 0.5046, 0.1543, 0.9199], ["O", 0.4996, 0.6931, 0.8185], ["O", 0.0224, 0.3439, 0.8613], ["O", 0.0228, 0.3384, 0.6529], ["O", 0.1319, 0.7006, 0.8481], ["Ge", 0.3555, 0.7337, 0.6356], ["O", 0.9813, 0.5191, 0.6069], ["O", 0.0942, 0.9083, 0.8738], ["O", 0.5763, 0.9597, 0.8544], ["O", 0.6467, 0.6042, 0.6517], ["O", 0.532, 0.0328, 0.6061], ["Ge", 0.8181, 0.5159, 0.6189], ["O", 0.8969, 0.7129, 0.8297], ["Ge", 0.0764, 0.4489, 0.6251], ["Ge", 0.7763, 0.848, 0.6856], ["O", 0.1717, 0.42, 0.6017], ["O", 0.3589, 0.144, 0.6084], ["O", 0.0599, 0.479, 0.706], ["Ge", 0.5357, 0.3953, 0.7238], ["O", 0.1155, 0.8109, 0.7952], ["Ge", 0.6904, 0.1412, 0.6281], ["O", 0.7617, 0.8554, 0.8391], ["Ge", 0.3493, 0.9874, 0.6186], ["O", 0.4395, 0.7708, 0.9179], ["Ge", 0.222, 0.8666, 0.8635], ["Ge", 0.7022, 0.062, 0.7145], ["O", 0.3298, 0.5125, 0.9237], ["Ge", 0.3494, 0.1347, 0.9344], ["O", 0.8092, 0.296, 0.9097], ["Ge", 0.1777, 0.3762, 0.8432], ["O", 0.538, 0.2432, 0.7147], ["O", 0.6961, 0.2825, 0.9632], ["Ge", 0.8444, 0.4125, 0.7845], ["O", 0.6342, 0.8042, 0.9632], ["Ge", 0.1277, 0.1339, 0.7998], ["O", 0.04, 0.5392, 0.9613], ["Ta", 0.1641, 0.4351, 0.6826], ["O", 0.5992, 0.7448, 0.6914], ["Ge", 0.9329, 0.0642, 0.9394], ["Ge", 0.4886, 0.5842, 0.6736], ["Ge", 0.928, 0.051, 0.6374], ["Ta", 0.662, 0.1579, 0.9342], ["Ge", 0.3281, 0.4028, 0.767], ["O", 0.9675, 0.0702, 0.6032], ["O", 0.9998, 0.7177, 0.9166], ["O", 0.3519, 0.1435, 0.6725], ["O", 0.011, 0.206, 0.9153], ["O", 0.6568, 0.5106, 0.7467], ["O", 0.5036, 0.5221, 0.6032], ["O", 0.7942, 0.2369, 0.7847], ["O", 0.4893, 0.0702, 0.7838], ["O", 0.1434, 0.2128, 0.8318], ["O", 0.8503, 0.8856, 0.6528], ["O", 0.1616, 0.2665, 0.7759], ["Ge", 0.5149, 0.1557, 0.683], ["O", 0.8132, 0.9994, 0.7037], ["O", 0.1622, 0.2726, 0.6945], ["O", 0.966, 0.9807, 0.7975], ["O", 0.8212, 0.2399, 0.7162], ["O", 0.6809, 0.3654, 0.6058], ["O", 0.9167, 0.4806, 0.7528], ["O", 0.3323, 0.6762, 0.965], ["O", 0.462, 0.4349, 0.7904], ["O", 0.1991, 0.9927, 0.9243], ["O", 0.8231, 0.2299, 0.604], ["O", 0.3428, 0.5752, 0.6923], ["Ta", 0.9853, 0.3384, 0.8983], ["O", 0.1979, 0.5863, 0.6484], ["Ge", 0.6472, 0.072, 0.7788], ["O", 0.3498, 0.7352, 0.6013], ["Ge", 0.0276, 0.6784, 0.8193], ["O", 0.4789, 0.7204, 0.8718], ["O", 0.6403, 0.0114, 0.9093], ["O", 0.3426, 0.8868, 0.8878], ["O", 0.3877, 0.1487, 0.9681], ["O", 0.1084, 0.5081, 0.9142], ["Ge", 0.1961, 0.5238, 0.9462], ["Ge", 0.4982, 0.8194, 0.95], ["Ge", 0.6249, 0.6696, 0.62], ["O", 0.7082, 0.4351, 0.7966], ["O", 0.3711, 0.3607, 0.7353], ["O", 0.3301, 0.5635, 0.7679], ["O", 0.8531, 0.6512, 0.9644], ["O", 0.3385, 0.7924, 0.7978], ["O", 0.3682, 0.8935, 0.6469], ["O", 0.3204, 0.9824, 0.8371], ["Ge", 0.4465, 0.4464, 0.9329], ["O", 0.7325, 0.7108, 0.787], ["O", 0.8084, 0.6585, 0.6051], ["Ta", 0.3098, 0.9539, 0.8], ["O", 0.1632, 0.3744, 0.9635], ["Ge", 0.3469, 0.6402, 0.8002], ["Ge", 0.0112, 0.6859, 0.9509], ["Ge", 0.8923, 0.4175, 0.7199], ["O", 0.5534, 0.0271, 0.6947], ["O", 0.7901, 0.4707, 0.7032], ["O", 0.6132, 0.2054, 0.652], ["O", 0.5455, 0.5361, 0.9038]]}, "structure_after_r2scan": {"lattice_angstrom": [[9.567, 5.524, 0.0], [-9.567, 5.524, 0.0], [0.0, 0.0, 49.382]], "sites_fractional": [["Ga", 0.9977, 0.5016, 0.5666], ["Ga", 0.1672, 0.8364, 0.5683], ["Ga", 0.9952, 0.0078, 0.5703], ["Ga", 0.1661, 0.3408, 0.5684], ["Ga", 0.3331, 0.6693, 0.567], ["Ga", 0.3355, 0.1657, 0.5711], ["Ga", 0.4997, 0.5028, 0.5669], ["Ga", 0.6674, 0.8339, 0.5674], ["Ga", 0.5063, 0.0034, 0.5668], ["Ga", 0.6659, 0.3368, 0.5686], ["Ga", 0.8324, 0.6719, 0.5669], ["Ga", 0.8318, 0.1706, 0.5691], ["N", 0.1635, 0.6678, 0.555], ["N", 0.3368, 0.0021, 0.5553], ["N", 0.1693, 0.1715, 0.5578], ["N", 0.333, 0.5035, 0.5544], ["N", 0.5024, 0.8363, 0.5545], ["N", 0.4972, 0.3328, 0.556], ["N", 0.6669, 0.6688, 0.5538], ["N", 0.8296, 0.0041, 0.5548], ["N", 0.6669, 0.1721, 0.5547], ["N", 0.8331, 0.5037, 0.5548], ["N", 0.0008, 0.8419, 0.5565], ["N", 0.997, 0.3346, 0.5549], ["Ga", 0.1663, 0.667, 0.5155], ["Ga", 0.3342, 0.0009, 0.5159], ["Ga", 0.1676, 0.1673, 0.5169], ["Ga", 0.3332, 0.5004, 0.5154], ["Ga", 0.5009, 0.834, 0.5153], ["Ga", 0.4992, 0.3324, 0.5162], ["Ga", 0.6666, 0.667, 0.515], ["Ga", 0.8328, 0.0007, 0.5158], ["Ga", 0.6672, 0.1676, 0.5156], ["Ga", 0.833, 0.5002, 0.5154], ["Ga", 0.0003, 0.8352, 0.5163], ["Ga", 0.9993, 0.3329, 0.5156], ["N", 0.0, 0.5, 0.5026], ["N", 0.1667, 0.8333, 0.5026], ["N", 0.0, 0.0, 0.5026], ["N", 0.1667, 0.3333, 0.5026], ["N", 0.3333, 0.6667, 0.5026], ["N", 0.3333, 0.1667, 0.5026], ["N", 0.5, 0.5, 0.5026], ["N", 0.6667, 0.8333, 0.5026], ["N", 0.5, 0.0, 0.5026], ["N", 0.6667, 0.3333, 0.5026], ["N", 0.8333, 0.6667, 0.5026], ["N", 0.8333, 0.1667, 0.5026], ["Ga", 0.0, 0.5, 0.463], ["Ga", 0.1667, 0.8333, 0.463], ["Ga", 0.0, 0.0, 0.463], ["Ga", 0.1667, 0.3333, 0.463], ["Ga", 0.3333, 0.6667, 0.463], ["Ga", 0.3333, 0.1667, 0.463], ["Ga", 0.5, 0.5, 0.463], ["Ga", 0.6667, 0.8333, 0.463], ["Ga", 0.5, 0.0, 0.463], ["Ga", 0.6667, 0.3333, 0.463], ["Ga", 0.8333, 0.6667, 0.463], ["Ga", 0.8333, 0.1667, 0.463], ["N", 0.1667, 0.6667, 0.45], ["N", 0.3333, 1.0, 0.45], ["N", 0.1667, 0.1667, 0.45], ["N", 0.3333, 0.5, 0.45], ["N", 0.5, 0.8333, 0.45], ["N", 0.5, 0.3333, 0.45], ["N", 0.6667, 0.6667, 0.45], ["N", 0.8333, 1.0, 0.45], ["N", 0.6667, 0.1667, 0.45], ["N", 0.8333, 0.5, 0.45], ["N", 0.0, 0.8333, 0.45], ["N", 1.0, 0.3333, 0.45], ["Ga", 0.1667, 0.6667, 0.4104], ["Ga", 0.3333, 1.0, 0.4104], ["Ga", 0.1667, 0.1667, 0.4104], ["Ga", 0.3333, 0.5, 0.4104], ["Ga", 0.5, 0.8333, 0.4104], ["Ga", 0.5, 0.3333, 0.4104], ["Ga", 0.6667, 0.6667, 0.4104], ["Ga", 0.8333, 1.0, 0.4104], ["Ga", 0.6667, 0.1667, 0.4104], ["Ga", 0.8333, 0.5, 0.4104], ["Ga", 0.0, 0.8333, 0.4104], ["Ga", 1.0, 0.3333, 0.4104], ["N", 0.0, 0.5, 0.3974], ["N", 0.1667, 0.8333, 0.3974], ["N", 0.0, 0.0, 0.3974], ["N", 0.1667, 0.3333, 0.3974], ["N", 0.3333, 0.6667, 0.3974], ["N", 0.3333, 0.1667, 0.3974], ["N", 0.5, 0.5, 0.3974], ["N", 0.6667, 0.8333, 0.3974], ["N", 0.5, 0.0, 0.3974], ["N", 0.6667, 0.3333, 0.3974], ["N", 0.8333, 0.6667, 0.3974], ["N", 0.8333, 0.1667, 0.3974], ["Ga", 0.0, 0.5, 0.3578], ["Ga", 0.1667, 0.8333, 0.3578], ["Ga", 0.0, 0.0, 0.3578], ["Ga", 0.1667, 0.3333, 0.3578], ["Ga", 0.3333, 0.6667, 0.3578], ["Ga", 0.3333, 0.1667, 0.3578], ["Ga", 0.5, 0.5, 0.3578], ["Ga", 0.6667, 0.8333, 0.3578], ["Ga", 0.5, 0.0, 0.3578], ["Ga", 0.6667, 0.3333, 0.3578], ["Ga", 0.8333, 0.6667, 0.3578], ["Ga", 0.8333, 0.1667, 0.3578], ["N", 0.1667, 0.6667, 0.3448], ["N", 0.3333, 1.0, 0.3448], ["N", 0.1667, 0.1667, 0.3448], ["N", 0.3333, 0.5, 0.3448], ["N", 0.5, 0.8333, 0.3448], ["N", 0.5, 0.3333, 0.3448], ["N", 0.6667, 0.6667, 0.3448], ["N", 0.8333, 1.0, 0.3448], ["N", 0.6667, 0.1667, 0.3448], ["N", 0.8333, 0.5, 0.3448], ["N", 0.0, 0.8333, 0.3448], ["N", 1.0, 0.3333, 0.3448], ["H", 0.3333, 1.0, 0.3242], ["H", 0.1667, 0.1667, 0.3242], ["H", 0.3333, 0.5, 0.3242], ["H", 0.5, 0.8333, 0.3242], ["H", 0.6667, 0.6667, 0.3242], ["H", 0.6667, 0.1667, 0.3242], ["H", 0.8333, 0.5, 0.3242], ["H", 0.0, 0.8333, 0.3242], ["H", 1.0, 0.3333, 0.3242], ["Ga", 0.0026, 0.4997, 0.9996], ["Ga", 0.1699, 0.8347, 0.0015], ["Ga", 0.0027, 0.0006, 0.0009], ["Ga", 0.1674, 0.3342, 0.9996], ["Ga", 0.333, 0.6641, 0.0034], ["Ga", 0.3358, 0.165, 0.0013], ["Ga", 0.5036, 0.4965, 0.0001], ["Ga", 0.6632, 0.8264, 0.9992], ["Ga", 0.5, 0.9974, 0.001], ["Ga", 0.6684, 0.3258, 0.9981], ["Ga", 0.8359, 0.6644, 0.0001], ["Ga", 0.8308, 0.1569, 0.9973], ["N", 0.1659, 0.6638, 0.0142], ["N", 0.3361, 0.9982, 0.014], ["N", 0.1705, 0.1699, 0.0131], ["N", 0.3367, 0.4975, 0.0132], ["N", 0.5004, 0.831, 0.0137], ["N", 0.5062, 0.3318, 0.013], ["N", 0.6692, 0.6647, 0.0126], ["N", 0.8307, 0.9945, 0.0122], ["N", 0.6692, 0.1607, 0.0126], ["N", 0.8336, 0.4942, 0.0122], ["N", 0.0013, 0.834, 0.0135], ["N", 0.9948, 0.3276, 0.0114], ["Ga", 0.1659, 0.6661, 0.0532], ["Ga", 0.3339, 0.9997, 0.0531], ["Ga", 0.1676, 0.1675, 0.0525], ["Ga", 0.334, 0.4989, 0.0528], ["Ga", 0.5007, 0.8338, 0.053], ["Ga", 0.5018, 0.3335, 0.0523], ["Ga", 0.6673, 0.6668, 0.0522], ["Ga", 0.8325, 0.9996, 0.052], ["Ga", 0.6677, 0.1664, 0.0521], ["Ga", 0.833, 0.4986, 0.052], ["Ga", 0.9998, 0.8335, 0.0527], ["Ga", 0.9984, 0.3321, 0.0518], ["N", 0.0, 0.5, 0.0656], ["N", 0.1667, 0.8333, 0.0656], ["N", 0.0, 0.0, 0.0656], ["N", 0.1667, 0.3333, 0.0656], ["N", 0.3333, 0.6667, 0.0656], ["N", 0.3333, 0.1667, 0.0656], ["N", 0.5, 0.5, 0.0656], ["N", 0.6667, 0.8333, 0.0656], ["N", 0.5, 0.0, 0.0656], ["N", 0.6667, 0.3333, 0.0656], ["N", 0.8333, 0.6667, 0.0656], ["N", 0.8333, 0.1667, 0.0656], ["Ga", 0.0, 0.5, 0.1052], ["Ga", 0.1667, 0.8333, 0.1052], ["Ga", 0.0, 0.0, 0.1052], ["Ga", 0.1667, 0.3333, 0.1052], ["Ga", 0.3333, 0.6667, 0.1052], ["Ga", 0.3333, 0.1667, 0.1052], ["Ga", 0.5, 0.5, 0.1052], ["Ga", 0.6667, 0.8333, 0.1052], ["Ga", 0.5, 0.0, 0.1052], ["Ga", 0.6667, 0.3333, 0.1052], ["Ga", 0.8333, 0.6667, 0.1052], ["Ga", 0.8333, 0.1667, 0.1052], ["N", 0.1667, 0.6667, 0.1182], ["N", 0.3333, 1.0, 0.1182], ["N", 0.1667, 0.1667, 0.1182], ["N", 0.3333, 0.5, 0.1182], ["N", 0.5, 0.8333, 0.1182], ["N", 0.5, 0.3333, 0.1182], ["N", 0.6667, 0.6667, 0.1182], ["N", 0.8333, 1.0, 0.1182], ["N", 0.6667, 0.1667, 0.1182], ["N", 0.8333, 0.5, 0.1182], ["N", 0.0, 0.8333, 0.1182], ["N", 1.0, 0.3333, 0.1182], ["Ga", 0.1667, 0.6667, 0.1578], ["Ga", 0.3333, 1.0, 0.1578], ["Ga", 0.1667, 0.1667, 0.1578], ["Ga", 0.3333, 0.5, 0.1578], ["Ga", 0.5, 0.8333, 0.1578], ["Ga", 0.5, 0.3333, 0.1578], ["Ga", 0.6667, 0.6667, 0.1578], ["Ga", 0.8333, 1.0, 0.1578], ["Ga", 0.6667, 0.1667, 0.1578], ["Ga", 0.8333, 0.5, 0.1578], ["Ga", 0.0, 0.8333, 0.1578], ["Ga", 1.0, 0.3333, 0.1578], ["N", 0.0, 0.5, 0.1707], ["N", 0.1667, 0.8333, 0.1707], ["N", 0.0, 0.0, 0.1707], ["N", 0.1667, 0.3333, 0.1707], ["N", 0.3333, 0.6667, 0.1707], ["N", 0.3333, 0.1667, 0.1707], ["N", 0.5, 0.5, 0.1707], ["N", 0.6667, 0.8333, 0.1707], ["N", 0.5, 0.0, 0.1707], ["N", 0.6667, 0.3333, 0.1707], ["N", 0.8333, 0.6667, 0.1707], ["N", 0.8333, 0.1667, 0.1707], ["Ga", 0.0, 0.5, 0.2104], ["Ga", 0.1667, 0.8333, 0.2104], ["Ga", 0.0, 0.0, 0.2104], ["Ga", 0.1667, 0.3333, 0.2104], ["Ga", 0.3333, 0.6667, 0.2104], ["Ga", 0.3333, 0.1667, 0.2104], ["Ga", 0.5, 0.5, 0.2104], ["Ga", 0.6667, 0.8333, 0.2104], ["Ga", 0.5, 0.0, 0.2104], ["Ga", 0.6667, 0.3333, 0.2104], ["Ga", 0.8333, 0.6667, 0.2104], ["Ga", 0.8333, 0.1667, 0.2104], ["N", 0.1667, 0.6667, 0.2233], ["N", 0.3333, 1.0, 0.2233], ["N", 0.1667, 0.1667, 0.2233], ["N", 0.3333, 0.5, 0.2233], ["N", 0.5, 0.8333, 0.2233], ["N", 0.5, 0.3333, 0.2233], ["N", 0.6667, 0.6667, 0.2233], ["N", 0.8333, 1.0, 0.2233], ["N", 0.6667, 0.1667, 0.2233], ["N", 0.8333, 0.5, 0.2233], ["N", 0.0, 0.8333, 0.2233], ["N", 1.0, 0.3333, 0.2233], ["H", 0.3333, 1.0, 0.244], ["H", 0.1667, 0.1667, 0.244], ["H", 0.3333, 0.5, 0.244], ["H", 0.5, 0.8333, 0.244], ["H", 0.6667, 0.6667, 0.244], ["H", 0.6667, 0.1667, 0.244], ["H", 0.8333, 0.5, 0.244], ["H", 0.0, 0.8333, 0.244], ["H", 1.0, 0.3333, 0.244], ["O", 0.0986, 0.1112, 0.6484], ["O", 0.3344, 0.4026, 0.658], ["O", 0.5201, 0.9839, 0.9631], ["O", 0.8401, 0.5314, 0.6531], ["O", 0.6367, 0.9865, 0.748], ["O", 0.2977, 0.408, 0.8702], ["Ge", 0.0404, 0.8941, 0.907], ["O", 0.3929, 0.3018, 0.9176], ["O", 0.023, 0.0415, 0.965], ["Ge", 0.4032, 0.5578, 0.8891], ["Ge", 0.6361, 0.5238, 0.7818], ["O", 0.671, 0.9695, 0.8036], ["Ge", 0.7515, 0.5682, 0.679], ["O", 0.1876, 0.8546, 0.605], ["O", 0.8977, 0.9169, 0.9163], ["O", 0.7707, 0.0633, 0.6466], ["Ge", 0.481, 0.8693, 0.8888], ["O", 0.8155, 0.1126, 0.9565], ["O", 0.2161, 0.495, 0.8206], ["O", 0.5339, 0.4956, 0.9637], ["Ge", 0.6154, 0.864, 0.8324], ["O", 0.1689, 0.8348, 0.9647], ["O", 0.4706, 0.6838, 0.6445], ["Ge", 0.8431, 0.8146, 0.8123], ["O", 0.6741, 0.8234, 0.6047], ["O", 0.5603, 0.479, 0.6925], ["O", 0.8339, 0.7301, 0.6956], ["O", 0.2512, 0.0831, 0.7896], ["O", 0.976, 0.5029, 0.807], ["Ge", 0.2439, 0.2223, 0.6674], ["O", 0.4961, 0.1304, 0.9203], ["O", 0.5034, 0.6919, 0.8204], ["O", 0.0222, 0.3286, 0.8616], ["O", 0.0151, 0.329, 0.653], ["O", 0.1301, 0.6984, 0.8472], ["Ge", 0.3406, 0.7282, 0.6359], ["O", 0.9786, 0.5126, 0.607], ["O", 0.0832, 0.9034, 0.8726], ["O", 0.5841, 0.9516, 0.8587], ["O", 0.6348, 0.6012, 0.652], ["O", 0.5265, 0.0297, 0.6064], ["Ge", 0.8163, 0.5151, 0.6185], ["O", 0.8979, 0.7083, 0.8281], ["Ge", 0.0696, 0.4386, 0.6249], ["Ge", 0.7666, 0.8409, 0.6861], ["O", 0.1673, 0.408, 0.6025], ["O", 0.3521, 0.141, 0.6085], ["O", 0.045, 0.4651, 0.7059], ["Ge", 0.5267, 0.3888, 0.724], ["O", 0.1144, 0.8002, 0.7929], ["Ge", 0.6852, 0.1362, 0.6282], ["O", 0.7646, 0.8513, 0.8394], ["Ge", 0.3437, 0.9854, 0.6185], ["O", 0.3976, 0.7618, 0.9192], ["Ge", 0.2129, 0.8654, 0.8621], ["Ge", 0.6898, 0.051, 0.7153], ["O", 0.3308, 0.504, 0.924], ["Ge", 0.3523, 0.1435, 0.9323], ["O", 0.8002, 0.2703, 0.909], ["Ge", 0.1777, 0.3634, 0.8436], ["O", 0.5221, 0.2335, 0.7149], ["O", 0.6909, 0.2789, 0.9627], ["Ge", 0.8407, 0.4066, 0.7839], ["O", 0.6329, 0.8072, 0.9619], ["Ge", 0.125, 0.1265, 0.7986], ["O", 0.0482, 0.547, 0.9611], ["Ta", 0.1529, 0.4243, 0.6828], ["O", 0.5887, 0.7398, 0.6919], ["Ge", 0.9242, 0.0517, 0.9397], ["Ge", 0.4779, 0.5773, 0.6748], ["Ge", 0.9196, 0.0416, 0.6374], ["Ta", 0.6571, 0.147, 0.9355], ["Ge", 0.3248, 0.4008, 0.7678], ["O", 0.9564, 0.0571, 0.6033], ["O", 0.0183, 0.7294, 0.9163], ["O", 0.3453, 0.1375, 0.6716], ["O", 0.011, 0.1942, 0.916], ["O", 0.6502, 0.5008, 0.7469], ["O", 0.4979, 0.5172, 0.6033], ["O", 0.7911, 0.2314, 0.7834], ["O", 0.4874, 0.0642, 0.7834], ["O", 0.1481, 0.2035, 0.831], ["O", 0.8435, 0.8789, 0.6537], ["O", 0.1576, 0.2638, 0.7762], ["Ge", 0.5064, 0.1486, 0.6832], ["O", 0.8034, 0.9933, 0.7039], ["O", 0.1532, 0.2619, 0.6941], ["O", 0.9623, 0.9743, 0.7966], ["O", 0.8024, 0.2297, 0.7185], ["O", 0.6792, 0.3622, 0.6058], ["O", 0.9077, 0.478, 0.7522], ["O", 0.3383, 0.6732, 0.9652], ["O", 0.4584, 0.4283, 0.791], ["O", 0.1862, 0.0334, 0.9213], ["O", 0.8197, 0.224, 0.6044], ["O", 0.3307, 0.5652, 0.6931], ["Ta", 0.9813, 0.3228, 0.8985], ["O", 0.1871, 0.5781, 0.6486], ["Ge", 0.6446, 0.0646, 0.7792], ["O", 0.3457, 0.7255, 0.6017], ["Ge", 0.0273, 0.6718, 0.8179], ["O", 0.4266, 0.702, 0.872], ["O", 0.6203, 0.9748, 0.9147], ["O", 0.3378, 0.9014, 0.8863], ["O", 0.3746, 0.1615, 0.9663], ["O", 0.1035, 0.4928, 0.9145], ["Ge", 0.2011, 0.5234, 0.9459], ["Ge", 0.499, 0.8259, 0.9479], ["Ge", 0.5991, 0.6661, 0.6214], ["O", 0.7071, 0.431, 0.7969], ["O", 0.3646, 0.3612, 0.7356], ["O", 0.3315, 0.5633, 0.7698], ["O", 0.862, 0.6573, 0.9638], ["O", 0.34, 0.7887, 0.8], ["O", 0.3577, 0.8894, 0.647], ["O", 0.3081, 0.9808, 0.8353], ["Ge", 0.4724, 0.4657, 0.9318], ["O", 0.7277, 0.7045, 0.7867], ["O", 0.8197, 0.6606, 0.6044], ["Ta", 0.3055, 0.9476, 0.7987], ["O", 0.1611, 0.3727, 0.9637], ["Ge", 0.3491, 0.6369, 0.8024], ["Ge", 0.0217, 0.6941, 0.9508], ["Ge", 0.878, 0.4084, 0.7197], ["O", 0.5415, 0.0187, 0.6956], ["O", 0.7746, 0.458, 0.7023], ["O", 0.609, 0.1993, 0.6527], ["O", 0.5575, 0.5704, 0.9029]]}, "definitions": "The barrier for holes is the channel's valence edge less the insulator's, and that for electrons is the insulator's conduction edge less the channel's. By our own rule, the glass's valence edge passes over one filled level for every 20 anions, which in oxides usually puts it 0.2 to 0.7 eV under the highest, and with nitrogen can put it further. Its conduction edge passes over up to as many empty levels that are spread over fewer than ten atoms.", "run_times": ["r²SCAN and HSE06 on the channel's crystal (4 atoms): 11 s on 16 vCPUs (Intel Xeon).", "melt, quench and vibrations of the glass with PET-MAD, 6 runs (113 atoms): 2,566 to 3,112 s each on 4 vCPUs (AMD EPYC).", "r²SCAN relaxation of the glass in the DFT code, 6 runs (113 atoms): 136 to 574 s each on 16 vCPUs (AMD EPYC, Intel Xeon).", "levels of the glass in the DFT code, once with HSE06 and twice with dielectric-dependent PBE0, 6 runs (113 atoms): 417 to 1,131 s each on 16 vCPUs (AMD EPYC, Intel Xeon).", "melt and quench of the insulator on the channel with PET-MAD, 10 runs (296 atoms): 985 to 4,367 s each on 16 vCPUs (AMD EPYC, Intel Xeon).", "r²SCAN relaxation of the stack in the DFT code, 10 runs (386 atoms): 603 to 1,067 s each on 16 vCPUs (Intel Xeon)."]}